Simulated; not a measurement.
{"formula": "Rh3Pt5", "space_group": "P4/mmm", "property": "electric field gradients and quadrupole couplings", "method": {"name": "r²SCAN", "program": "dft", "known_error": "These runs use the DFT code's usual PAW data, as the ground state did."}, "notes": ["The gradients are for atoms at rest. Vzz is the tensor's principal value of largest size. A site's number counts its element's sites in the structure's order.", "Spin–orbit coupling is left out, which can move the gradients at and beside Pt. In our tests it moved some heavy elements' by next to nothing, and Bi's in Bi₂Se₃ by over half.", "The remaining notes are on the crystal's structure and ground state.", "The magnetic orders were compared without spin–orbit coupling, which is strong on Rh, and can change which is lowest.", "r²SCAN can give a metal moments that are too large, or that the real one lacks, and can choose the wrong order."], "caution": "Some of these results are doubtful; see the notes after them.", "structure": {"cell": {"a": 2.747, "c": 15.691}, "sites": [["Rh", "1a", 0, 0, 0], ["Rh", "2h", 0.5, 0.5, 0.3768], ["Pt", "1b", 0, 0, 0.5], ["Pt", "2g", 0, 0, 0.2541], ["Pt", "2h", 0.5, 0.5, 0.123]], "relaxed_in": "r²SCAN", "starting_structure": "a calculated one from the Alexandria database"}, "values": {"sites": {"Rh1": {"Vzz_1e21_V_per_m2": -1.68, "asymmetry": 0.0}, "Rh2": {"Vzz_1e21_V_per_m2": -0.9, "asymmetry": 0.0}, "Pt1": {"Vzz_1e21_V_per_m2": 0.82, "asymmetry": 0.0, "Vzz_axis": "along c"}, "Pt2": {"Vzz_1e21_V_per_m2": 0.68, "asymmetry": 0.0, "Vzz_axis": "along c"}, "Pt3": {"Vzz_1e21_V_per_m2": 0.76, "asymmetry": 0.0, "Vzz_axis": "along c"}}}, "ground_state": {"method": "r²SCAN", "program": "dft", "energy_above_hull_meV_per_atom": 4, "magnetic_order": "ferrimagnetic", "kind_of_order_is_decided_in_this_method": false}, "notes_on_the_results": {"notes": ["At Pt2, a coarser mesh of k-points changes the gradient by 16%.", "At Pt3, a coarser mesh of k-points changes the gradient by 9%.", "By Löwdin's projections in the DFT code, Pt1's d orbitals hold 8.87 electrons, and dxy + dx²−y² − (dxz + dyz)/2 − dz² is 0.00, with z along the axis of Vzz; Pt2's d orbitals hold 8.91 electrons, and dxy + dx²−y² − (dxz + dyz)/2 − dz² is −0.02, with z along the axis of Vzz; Pt3's d orbitals hold 8.91 electrons, and dxy + dx²−y² − (dxz + dyz)/2 − dz² is −0.02, with z along the axis of Vzz. These counts move charge from anions to cations, so they compare only between sites with like neighbours, and to about 0.03 electron. A positive imbalance makes Vzz more positive, but uneven p orbitals, which aren't counted, often outweigh it.", "The gradient at Pt1, Pt2 and Pt3 is what is left of large parts that cancel.", "At Rh1 and Rh2, a coarser mesh of k-points may change the gradient by up to a quarter, or by 0.04 × 10²¹ V/m² where it is small.", "We haven't compared a gradient at Pt1, Pt2 and Pt3 with measurement, so the known error doesn't cover it.", "The gradients are those of the magnetic state, whose order, uneven filling of the orbitals or slight distortion can give a site a gradient or an asymmetry that the structure's symmetry forbids. Where it makes a site's atoms differ, the largest is given. Vzz runs from −0.13 to +0.68 at Pt2, from −0.04 to +0.76 at Pt3 and from −0.90 to −0.81 at Rh2.", "The remaining notes are on the crystal's structure and ground state.", "The magnetic order is undecided, since the lowest states are too close to rank with confidence."]}, "run_times": {"this_property": ["r²SCAN single point with electric field gradients (8 atoms, 3,528 k-points, spin-polarised): 2.3 min on 16 vCPUs (Intel Xeon).", "r²SCAN single point with electric field gradients on a coarser k-mesh as a check (8 atoms, 1,536 k-points, spin-polarised): 2.7 min on 4 vCPUs (Intel Xeon).", "r²SCAN single point (8 atoms, 784 k-points, spin-polarised): 4.3 min on 4 vCPUs (Intel Xeon).", "Together these used 65 vCPU-minutes."]}}